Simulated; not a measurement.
{"material": "amorphous SiO₂/largely crystalline HfO₂ with an oxide layer of 50% Ge and 50% Sr, at 3.6×10¹⁴ cations/cm²", "family": "thinner and thicker dipole layers between amorphous silica and largely crystalline hafnia", "design": {"dopant": "Sr", "codopant": "Ge", "share": 50, "cations": 4}, "added_cations_1e14_per_cm2": {"Ge": 1.81, "Sr": 1.81}, "method": "Learned potentials made this structure. NEP89 quenched the two films, and PET-MAD relaxed them, and then, with every mass set to 25 u, melted the middle of the stack at 5000 K, held it at 3200 K for 4.5 ps, cooled it to 1400 K in 9 ps and then to 100 K, and relaxed it. r²SCAN at 500 eV (PAW, Γ point, dipole correction) then relaxed it for up to 12 steps, towards 0.12 eV/Å. Atoms tagged 0 stayed where the potentials put them, and those tagged 2 moved as one body. The undoped stacks' and crystalline oxides' values were calculated beforehand in the DFT code, with the same PAW files. A threshold shift is the vacuum step of a blank, which is the same stack with a layer of HfO₂, less this stack's. The blank's layer has as many cations as this one. What HSE06 adds to the blank is taken from a blank with eight. No cell was tested for whether bonds still join the silica to the hafnia.", "check_against_measurements": "At this dose the method failed its check. With La, Al and Y, mean shifts from the blank were 0.165 V off, where predicting no shift gives 0.166, though the three came out in the measured order. From the stack with no layer, which wasn't the check's zero, they were 0.05 V off. The measured values were interpolated or scaled from other doses, and the other elements and quantities are unchecked at this one. No measured shift was compared for Ge. Measured with Sr alone, in other stacks: the most negative of five caps of unknown dose (Kirsch et al., Applied Physics Letters, 2008), whose shifts were 0.25 to 0.6 V in size (Sivasubramani et al., VLSI Symposium 2007).", "limits": "There is no silicon channel, gate metal or fixed charge, and the layer was put at the interface by hand. The potentials have no explicit long-range electrostatics. PET-MAD's energies favour large dipoles more than r²SCAN's do, so it probably exaggerates differences between layers. The slab's free faces can set its gap. The melt's height is fixed by an assumed volume for each oxide, which the added thickness mostly repeats.", "note": "This is one small glass. Its step scatters from glass to glass by 0.6 to 1.2 V, depending on the layer, so only the mean of many is a prediction. A state's shares are as the DFT code divides it among the atoms, and another division would give other shares.", "zero_of_the_shifts": "The blank only adds HfO₂ to HfO₂, which should shift nothing, yet its vacuum step lies 0.21 ± 0.05 V from that of the stack with no layer, for an unknown cause. So the zero of these shifts is unsure by about that much, and those from the blank were mostly more negative than the measured ones.", "threshold_shift_of_all_cells_V": {"mean": -0.44, "standard_error": 0.072, "cells": 128, "mean_from_the_stack_with_no_layer": -0.226}, "r2SCAN": {"vacuum_step_hafnia_less_silica_eV": -1.637, "slab_gap_eV": 2.831, "highest_filled_state_shares": {"Si": 0.05, "O": 0.94, "Hf": 0.0, "Ge": 0.0, "Sr": 0.01}, "lowest_empty_state_shares": {"Si": 0.0, "O": 0.46, "Hf": 0.54, "Ge": 0.0, "Sr": 0.0}, "threshold_shift_V": 0.194, "largest_force_left_eV_per_angstrom": 0.101, "dopants": {"Ge": {"effective_coordination_number": 3.98, "oxygen_bond_angstrom": 1.752, "share_of_its_oxygens_on_Si": 0.38, "share_of_its_oxygens_on_Hf": 0.62}, "Sr": {"effective_coordination_number": 4.24, "oxygen_bond_angstrom": 2.503, "share_of_its_oxygens_on_Si": 0.6, "share_of_its_oxygens_on_Hf": 0.4}}, "Si_O_Si_bridges": 41, "oxygens_on_one_Si": 13, "O_O_bonds": 0}, "structure_from_the_learned_potentials": {"cell_angstrom": [10.5, 10.5, 28.0], "elements": "Si O O O O O O Si O Si O O Si O Si Si O O O O O O O Si O Si Si Si O Si O O Si O Si O O O Si Si O O O O O O Si Si O O O O O O Si Si O O O O O Si Si O O O O Si O Si O Si Hf O O Hf O O Hf Hf Hf O O Hf O O Hf O O O O O O Hf Hf O O Hf O O O O O O O O Hf O O Hf O O Hf Hf O O Hf O O O O O O Hf O Hf O O O Hf O O O Hf Hf Hf Hf O O O O O Hf Hf O O Ge Sr Ge O O O O Sr", "tags": "1110101010101110100110010101011000111110100101100001110011010011010000012111122211122211212122121112111211122212212212112221211112122121212122221111111111", "positions_angstrom": [[0.929, 2.49, 12.745], [4.48, 7.4, 10.774], [7.429, 8.464, 15.904], [4.388, 4.452, 6.309], [10.433, 1.211, 12.458], [7.135, 4.186, 6.242], [0.218, 3.691, 12.031], [8.097, 5.47, 6.618], [7.641, 1.91, 12.331], [2.338, 1.19, 6.054], [6.468, 1.313, 10.038], [5.652, 2.505, 7.687], [5.776, 7.498, 9.923], [6.937, 6.324, 10.209], [9.343, 5.889, 12.29], [0.326, 8.301, 8.679], [3.121, 6.643, 14.178], [5.387, 7.601, 8.287], [7.51, 8.94, 7.22], [8.646, 9.97, 11.67], [5.262, 0.464, 14.321], [2.685, 3.723, 8.021], [7.8, 0.941, 7.811], [0.687, 4.357, 10.602], [9.202, 10.196, 5.665], [6.687, 2.522, 11.098], [0.176, 9.542, 5.996], [1.44, 1.53, 15.35], [9.549, 5.746, 5.917], [3.755, 1.965, 11.401], [8.671, 7.36, 12.045], [5.148, 8.707, 6.025], [6.307, 1.23, 8.458], [0.181, 9.492, 7.61], [3.82, 0.154, 13.68], [7.479, 3.72, 10.35], [3.235, 9.143, 13.63], [2.625, 8.491, 16.173], [7.336, 5.036, 9.373], [5.132, 10.328, 6.281], [8.362, 4.912, 13.142], [1.743, 5.409, 6.081], [5.978, 4.854, 8.523], [1.964, 5.248, 10.596], [0.517, 6.892, 7.888], [3.38, 1.819, 9.827], [7.708, 8.628, 11.776], [0.481, 6.482, 6.314], [0.49, 7.967, 5.529], [2.345, 2.781, 5.596], [3.814, 0.568, 5.736], [6.796, 8.716, 10.445], [0.62, 8.464, 10.159], [9.824, 5.419, 10.765], [2.765, 4.144, 6.451], [6.256, 7.944, 6.956], [6.784, 8.792, 13.12], [8.469, 0.443, 14.119], [8.501, 5.274, 8.193], [5.152, 2.823, 11.597], [6.557, 0.323, 5.618], [7.849, 10.387, 6.549], [8.88, 0.763, 12.568], [2.475, 2.542, 12.217], [1.267, 0.123, 5.424], [0.943, 2.951, 9.632], [5.297, 0.058, 7.907], [2.272, 2.344, 8.767], [1.971, 1.234, 7.637], [5.749, 4.013, 7.133], [7.004, 6.656, 6.338], [3.421, 8.043, 14.846], [10.113, 2.126, 22.141], [1.828, 2.253, 16.736], [7.719, 3.944, 18.901], [1.585, 5.619, 18.098], [1.079, 9.668, 17.823], [3.715, 3.874, 22.567], [2.272, 7.373, 21.046], [4.863, 5.622, 22.134], [5.41, 5.94, 18.373], [2.187, 7.456, 18.941], [6.2, 6.234, 14.324], [10.111, 5.625, 22.149], [6.113, 5.624, 20.549], [6.155, 0.372, 22.515], [0.725, 2.492, 18.374], [2.174, 3.858, 19.003], [8.963, 7.376, 22.576], [5.523, 2.555, 17.704], [8.966, 0.382, 22.576], [2.874, 0.507, 18.995], [8.964, 3.873, 22.571], [4.862, 9.12, 22.139], [10.328, 8.681, 18.775], [0.862, 9.118, 20.564], [5.914, 3.377, 14.482], [7.367, 4.745, 14.857], [9.03, 5.681, 15.866], [0.906, 3.876, 22.514], [7.495, 7.19, 18.837], [1.289, 5.749, 16.088], [9.522, 1.564, 18.163], [3.39, 9.122, 20.752], [4.849, 10.209, 17.637], [10.157, 8.169, 15.294], [3.07, 9.104, 17.968], [8.642, 2.126, 20.752], [0.906, 0.375, 22.514], [7.528, 7.375, 21.042], [10.346, 4.267, 18.049], [3.714, 7.373, 22.566], [10.114, 9.124, 22.151], [8.613, 5.549, 17.922], [8.641, 9.127, 20.765], [3.387, 5.623, 20.75], [7.682, 2.159, 17.764], [0.869, 2.124, 20.558], [6.69, 5.451, 16.954], [6.902, 0.458, 18.96], [0.861, 5.628, 20.562], [3.393, 2.122, 20.757], [6.156, 3.88, 22.514], [4.857, 1.275, 18.896], [3.715, 0.371, 22.57], [6.636, 9.145, 17.771], [0.256, 0.481, 15.523], [4.936, 8.35, 15.372], [5.0, 7.84, 18.204], [7.529, 0.376, 21.048], [10.233, 6.802, 18.209], [8.64, 5.626, 20.761], [6.154, 7.37, 22.51], [9.201, 9.808, 15.806], [7.526, 3.876, 21.042], [6.797, 1.582, 14.747], [4.862, 2.123, 22.146], [8.789, 9.395, 17.788], [6.116, 2.13, 20.564], [7.964, 2.977, 15.95], [0.905, 7.375, 22.524], [6.116, 9.119, 20.557], [2.277, 3.873, 21.041], [2.278, 0.372, 21.043], [0.998, 2.752, 14.341], [3.685, 5.452, 17.571], [6.4, 7.919, 14.57], [3.634, 4.569, 15.189], [10.489, 6.457, 15.131], [7.298, 0.513, 16.422], [0.105, 6.191, 13.373], [3.936, 0.525, 12.1], [2.776, 0.98, 14.611], [2.397, 7.266, 11.708]]}, "structure_after_r2SCAN": {"cell_angstrom": [10.5, 10.5, 28.0], "elements": "Si O O O O O O Si O Si O O Si O Si Si O O O O O O O Si O Si Si Si O Si O O Si O Si O O O Si Si O O O O O O Si Si O O O O O O Si Si O O O O O Si Si O O O O Si O Si O Si Hf O O Hf O O Hf Hf Hf O O Hf O O Hf O O O O O O Hf Hf O O Hf O O O O O O O O Hf O O Hf O O Hf Hf O O Hf O O O O O O Hf O Hf O O O Hf O O O Hf Hf Hf Hf O O O O O Hf Hf O O Ge Sr Ge O O O O Sr", "tags": "1110101010101110100110010101011000111110100101100001110011010011010000012111122211122211212122121112111211122212212212112221211112122121212122221111111111", "positions_angstrom": [[1.051, 2.504, 12.641], [4.594, 7.559, 10.819], [7.672, 8.387, 15.698], [4.388, 4.452, 6.309], [10.577, 1.237, 12.253], [7.135, 4.186, 6.242], [0.357, 3.753, 11.999], [8.097, 5.47, 6.618], [7.765, 1.886, 12.255], [2.338, 1.19, 6.054], [6.491, 1.306, 10.035], [5.652, 2.505, 7.687], [5.842, 7.531, 9.901], [6.926, 6.293, 10.237], [9.535, 5.917, 12.141], [0.326, 8.301, 8.679], [3.306, 6.624, 13.945], [5.387, 7.601, 8.287], [7.51, 8.94, 7.22], [8.788, 9.995, 11.456], [5.49, 0.422, 14.142], [2.685, 3.723, 8.021], [7.8, 0.941, 7.811], [0.815, 4.364, 10.536], [9.202, 10.196, 5.665], [6.762, 2.526, 11.064], [0.176, 9.542, 5.996], [1.671, 1.48, 15.187], [9.549, 5.746, 5.917], [3.864, 1.989, 11.314], [8.889, 7.396, 11.872], [5.148, 8.707, 6.025], [6.307, 1.23, 8.458], [0.181, 9.492, 7.61], [4.032, 0.132, 13.521], [7.55, 3.713, 10.31], [3.389, 9.149, 13.484], [2.89, 8.378, 16.02], [7.34, 5.037, 9.362], [5.132, 10.328, 6.281], [8.556, 4.956, 12.998], [1.743, 5.409, 6.081], [5.978, 4.854, 8.523], [2.126, 5.198, 10.504], [0.517, 6.892, 7.888], [3.452, 1.848, 9.758], [7.887, 8.628, 11.589], [0.481, 6.482, 6.314], [0.49, 7.967, 5.529], [2.345, 2.781, 5.596], [3.814, 0.568, 5.736], [6.972, 8.705, 10.262], [0.648, 8.468, 10.151], [9.979, 5.42, 10.624], [2.765, 4.144, 6.451], [6.256, 7.944, 6.956], [6.967, 8.746, 12.934], [8.703, 0.361, 13.93], [8.501, 5.274, 8.193], [5.239, 2.875, 11.558], [6.557, 0.323, 5.618], [7.849, 10.387, 6.549], [9.045, 0.752, 12.389], [2.602, 2.562, 12.144], [1.267, 0.123, 5.424], [0.958, 2.925, 9.623], [5.297, 0.058, 7.907], [2.272, 2.344, 8.767], [1.971, 1.234, 7.637], [5.749, 4.013, 7.133], [7.004, 6.656, 6.338], [3.631, 8.005, 14.639], [10.494, 2.068, 21.923], [2.108, 2.187, 16.559], [8.075, 3.878, 18.692], [1.936, 5.565, 17.868], [1.433, 9.646, 17.658], [4.096, 3.816, 22.35], [2.653, 7.315, 20.828], [5.244, 5.565, 21.916], [5.727, 5.854, 18.158], [2.563, 7.385, 18.734], [6.383, 6.154, 14.192], [10.492, 5.567, 21.931], [6.494, 5.566, 20.331], [6.536, 0.315, 22.297], [1.058, 2.448, 18.198], [2.542, 3.808, 18.79], [9.344, 7.318, 22.358], [5.872, 2.492, 17.503], [9.347, 0.324, 22.358], [3.237, 0.449, 18.795], [9.345, 3.816, 22.353], [5.242, 9.062, 21.921], [10.677, 8.641, 18.562], [1.243, 9.06, 20.346], [6.175, 3.329, 14.338], [7.617, 4.702, 14.73], [9.341, 5.61, 15.692], [1.287, 3.818, 22.296], [7.869, 7.143, 18.642], [1.592, 5.659, 15.866], [9.872, 1.504, 17.947], [3.771, 9.064, 20.534], [5.203, 10.134, 17.45], [10.453, 8.099, 15.134], [3.423, 9.039, 17.768], [9.023, 2.068, 20.534], [1.287, 0.317, 22.296], [7.909, 7.317, 20.824], [10.695, 4.231, 17.882], [4.095, 7.315, 22.348], [10.494, 9.066, 21.933], [8.976, 5.507, 17.746], [9.022, 9.069, 20.547], [3.768, 5.566, 20.532], [8.041, 2.097, 17.546], [1.25, 2.066, 20.34], [7.033, 5.386, 16.77], [7.271, 0.405, 18.755], [1.242, 5.57, 20.344], [3.774, 2.064, 20.539], [6.536, 3.822, 22.296], [5.223, 1.213, 18.694], [4.096, 0.313, 22.352], [6.986, 9.078, 17.592], [0.544, 0.371, 15.339], [5.151, 8.312, 15.132], [5.353, 7.753, 17.994], [7.91, 0.318, 20.83], [10.605, 6.764, 17.982], [9.021, 5.568, 20.543], [6.535, 7.312, 22.292], [9.471, 9.733, 15.583], [7.907, 3.818, 20.824], [7.035, 1.524, 14.573], [5.242, 2.065, 21.928], [9.131, 9.325, 17.563], [6.496, 2.072, 20.346], [8.269, 2.902, 15.731], [1.286, 7.318, 22.306], [6.497, 9.061, 20.339], [2.658, 3.815, 20.823], [2.659, 0.314, 20.825], [1.106, 2.69, 14.241], [4.028, 5.387, 17.313], [6.62, 7.849, 14.376], [3.926, 4.557, 14.878], [10.781, 6.394, 14.948], [7.602, 0.441, 16.232], [0.326, 6.216, 13.182], [4.098, 0.534, 11.952], [3.024, 1.01, 14.438], [2.467, 7.261, 11.586]]}, "run_times": ["melt and quench of 2 cells with the learned potential PET-MAD, 64 runs (154 atoms): 1,842 to 5,367 s each on 4 vCPUs (AMD EPYC, Intel Xeon).", "r²SCAN relaxation, 128 runs (154 atoms): 109 to 813 s each on 16 vCPUs (AMD EPYC, Intel Xeon).", "HSE06 single point, 4 runs (154 atoms): 447 to 645 s each on 16 vCPUs (AMD EPYC)."]}